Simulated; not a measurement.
{"formula": "Cd6TiO8", "space_group": "Fm-3m", "property": "band gap", "method": {"name": "HSE06, without phonons or spin–orbit coupling, but for the values that name the coupling", "program": "dft", "known_error": "In our tests on 31 oxides and halides of Zn, Cd, Ga, In, Ge, Sn or Sb, HSE06's gap was nearly always narrower than the measured one, by 0.55 eV on average."}, "values": {"band_gap_eV": 1.67, "gap_type": "direct", "valence_top_at": "Γ", "conduction_bottom_at": "Γ", "least_direct_gap_eV": 1.67, "band_gap_with_spin_orbit_eV": 1.66}, "structure": {"cell": {"a": 9.302}, "sites": [["Cd", "24d", 0, 0.25, 0.25], ["Ti", "4a", 0, 0, 0], ["O", "8c", 0.25, 0.25, 0.25], ["O", "24e", 0.2144, 0, 0]], "relaxed_in": "r²SCAN", "starting_structure": "a calculated one from the Alexandria database"}, "ground_state": {"method": "r²SCAN", "program": "dft", "energy_above_hull_meV_per_atom": 52, "band_gap_eV": 0.82, "magnetic_order": "none"}, "notes_on_the_results": {"notes": ["The gap with spin–orbit coupling is HSE06's, less the 0.01 eV that the coupling takes from the gap in r²SCAN on this structure."]}, "run_times": {"this_property": ["HSE06 single point (15 atoms, 4×4×4 k-mesh): 23 s on 16 vCPUs (Intel Xeon).", "r²SCAN+SOC single point with band energies (15 atoms, 4×4×4 k-mesh, with a search for the band edges over many further k-points): 22 s on 16 vCPUs (Intel Xeon).", "Together these used 12 vCPU-minutes.", "Of these, the runs added for a study of the band edges with spin–orbit coupling (methods run: r²SCAN+SOC) used 5.9 vCPU-minutes.", "A calculation may also rest on runs that weren't added for it."]}}